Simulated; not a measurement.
{"formula": "Ce3CuGeS7", "space_group": "P6_3", "property": "effective masses", "method": {"name": "r²SCAN without spin–orbit coupling or phonons, as the bare bands' conductivity masses, averaged over each edge's carriers at 300 K", "program": "The DFT code and BoltzTraP2 26.3.1"}, "notes": ["A carrier's mass is the harmonic mean over directions.", "The distance to the next band is the least at one k-point, among the states within 0.1 eV of the edge.", "A density-of-states mass is that of one band with both spins which would hold as many carriers.", "Spin–orbit coupling splits a degenerate valence top, and can make the holes' density-of-states mass lighter.", "The moments are held in their order, which a real crystal may have lost at 300 K. Another order, even of nearly the same energy, can halve or double a heavy mass.", "Values are capped at 50 mₑ. A heavier mass is only rough, and the interpolation's noise can make it far too light.", "Coordinates of k are in the reciprocal axes of the conventional cell.", "The remaining notes are on the crystal's structure and ground state.", "r²SCAN leaves the 4f electron of trivalent Ce at the Fermi level, which can make an insulator a metal. A partly filled 4f shell has several states in r²SCAN, and a calculation can end in one that is up to 0.1 eV per atom above the lowest.", "r²SCAN can choose the wrong magnetic order, or give one to a crystal that really has none."], "caution": "Some of these results are doubtful; see the notes after them.", "structure": {"cell": {"a": 10.253, "c": 5.893}, "sites": [["Ce", "6c", 0.1285, 0.3569, 0], ["Cu", "2a", 0, 0, 0.032], ["Ge", "2b", "1/3", "2/3", 0.4169], ["S", "2b", "1/3", "2/3", 0.7883], ["S", "6c", 0.0896, 0.249, 0.5203], ["S", "6c", 0.1057, 0.5836, 0.2678]], "relaxed_in": "r²SCAN", "starting_structure": "a calculated one from the Materials Project"}, "values": {"electron_mass_mₑ": 15, "electron_masses_by_direction_mₑ": {"in the ab plane": 22, "along c": 9.7}, "electron_density_of_states_mass_mₑ": 9.3, "effective_density_of_conduction_states_at_300_K_per_cm3": 7.1e+20, "conduction_bottom_at": "K", "distance_to_the_next_conduction_band_of_its_spin_eV": 0.0, "distance_to_the_conduction_bottom_of_the_other_spin_eV": 0.3, "hole_mass_mₑ": "over 50", "hole_masses_by_direction_mₑ": {"in the ab plane": "over 50", "along c": "over 50"}, "hole_density_of_states_mass_mₑ": 20, "effective_density_of_valence_states_at_300_K_per_cm3": 2.2e+21, "valence_top_at": "Γ", "distance_to_the_next_valence_band_of_its_spin_eV": 0.0, "distance_to_the_valence_top_of_the_other_spin_eV": 1.02}, "ground_state": {"method": "r²SCAN", "program": "dft", "energy_above_hull_meV_per_atom": 0, "magnetic_order": "ferromagnetic", "kind_of_order_is_decided_in_this_method": false}, "notes_on_the_results": {"notes": ["Holes, whose edge lies at Γ: 100 mₑ in the ab plane and 83 along c, with a harmonic mean of 96. Their density-of-states mass, that of one band with both spins which would hold as many carriers as all their valleys do, is 19.5 mₑ. Two bands of one spin meet at the edge. The other spin's edge lies about 1.02 eV lower.", "HSE06 puts the valence top near k = (0, 0, 0.25), so the holes' masses may differ from these.", "The gap of these bands, 0.82 eV, is well under HSE06's, 2.64, so their edges may be other states than the real ones, or have other shapes.", "The conduction band may be cerium's 4f, which r²SCAN misplaces.", "The interpolation failed our checks on a uniform k-mesh of 112 points, so these masses are from one of 360, with any finer points near the band edges.", "The remaining notes are on the crystal's structure and ground state.", "The magnetic order is undecided, since the runs disagree on how the lowest states rank.", "Beside the open 4f shell of trivalent Ce, the gap in r²SCAN usually opens at the 4f levels, and one of this size was typically a third of HSE06's in our tests."], "on_the_method": {"known_error": "We have no test on magnets or on bands as narrow as its electrons' and holes', whose masses depend strongly on the functional, and whose real carriers often hop as small polarons."}}, "run_times": {"this_property": ["r²SCAN single point with band energies, 12 runs (24 atoms, 128 k-points, spin-polarised): from 12 min (bands at 2 k-points) to 27 min (bands at 233 k-points) on 16 vCPUs (AMD EPYC), summing to 3.5 h.", "BoltzTraP2, band interpolation and Boltzmann transport, 2 runs (24 atoms, 27 bands): 6 s (49 irreducible k-points) and 49 s (458 irreducible k-points) on 4 vCPUs.", "Together these used 56 vCPU-hours."]}}